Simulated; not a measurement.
{"series": "Selective deposition: a molecule's loss from a layer of iPrOH [isopropanol] on each surface, by heat", "what_changes": "the surface", "about": "These values are gathered from the members' own records, and the series may have further members that aren't given here. A pair of members is compared in the methods that have both. The methods disagree on it if two put it in opposite orders, each by more than any stated margin, and it's otherwise too close to tell if one is within that margin. Signs are counted likewise. A percentage is null where the mean size is within the margin. Agreement between methods doesn't show that they're right.", "quantities": [{"quantity": "the energy of the fastest reaction's top, from the reactants, in eV", "methods_and_checks": ["Each member is the first loss from one small, full layer, of a molecule from its better-held half (or of the nearest pairs, for a disulfide). A molecule's going back as it came is left out of the losses by heat. Which sorts were searched depends on what lies near those molecules, such as a proton of the face's, so a difference between members may be their packings' doing. A lower path, or another reaction altogether, may exist. Plane-wave PAW DFT on slabs in the DFT code. Learned potentials proposed the structures, r²SCAN+rVV10 converged them, and any other method is a single point on those. Energies have no zero-point terms. The fastest of the searched reactions is taken for each member, by transition-state theory at 250 °C and 10 Pa, so its sort can change along the series. No rate can exceed the gas's collisions with a site. A star marks what is bound to the surface, and an amorphous face is one small patch, whose sites may not be typical. A product can fall back until its by-product leaves, or until a further step uses it up, which is assumed to take a second. An H atom that splits off an arriving molecule on a metal is assumed not to return. This method's transition states missed our check against measurements: r²SCAN+rVV10 put 18 of 19, mostly of small molecules on silicon and metals, lower against the gas than experiments do, and was off by 0.38 eV on average (76% of their mean size, or 3.7 decades in a rate at 250 °C), and rev-vdW-DF2 by 0.30 eV (59%). A second check judged r²SCAN+rVV10's mean errors by pass marks that we fixed beforehand. Its measurements are mostly of small molecules, and its desorptions mostly of weakly bound ones, near 200 K. The 55 free-energy barriers to desorption from metals were 22% off, mostly too high, which passes, but is no better than guessing one value for all (rev-vdW-DF2 was 30% off, mostly too low, and misses). Without Au and Ag r²SCAN+rVV10's error is 32%, which would miss. The 31 on bare oxides and graphite were 18% off, which passes (rev-vdW-DF2 was 29% off, and misses). The 20 prefactors of desorption were 1.5 decades off, mostly too high, which only just passes, but is no better than guessing one value for all. The 16 free-energy barriers to a first reaction on metals were 26% off, mostly too low, which misses (rev-vdW-DF2 was 26% off, mostly too low, and misses). The 14 free-energy barriers to a layer's decomposition on metals were 51% off, mostly too high, which misses, and is no better than guessing one value for all (rev-vdW-DF2 was 50% off, and misses). The worst was four times too high, in a perfect layer that left its fragments no free site, and 3 more layers gave no value. The 10 chances that a precursor reacts at a collision were 4.2 decades off, too high in 8, which misses, and is no better than guessing one value for all (rev-vdW-DF2 was 4.0 decades off, too high in 8, and misses). About half of those references are our estimates from the dose that saturates a face, whereas the calculation is for its best site. The 12 chances that H₂ or CH₄ reacts at a collision with a metal were 1.6 decades off, too high in 12, which passes (rev-vdW-DF2 was 1.0 decades off, too high in 10, and passes). The 43 full layers' densities were 27% off, which misses. On metals the outcome was right for 42 of 43 molecules that react on heating, and 18 of 27 that leave whole, which misses. Another 5 of its slowest cases hadn't ended. No rate was checked for a precursor of Mo, Ru or Hf, on a native oxide, or for any precursor on a layer. These are calculated steps on ideal slabs, and no forecast of whether or where a film grows, even where the methods agree. A rule that we built on such steps called 22 of 50 published cases of selective deposition rightly (44%), where always saying “no selectivity” gets 25."], "members": [{"member": "amorphous HfO₂ with 6.7 OH per nm²", "note": "C₃H₇O* + H* → iPrOH. In r²SCAN+rVV10 its products lie 0.65 eV above that top, which can matter more to its rate. The step C₃H₇O* + H* → iPrOH uses up a cell's 2 remaining acidic H, so by itself it can take at most 2 of its 6 molecules, and only thins the layer. The layer is crowded, in that its weakest molecule gains 0.6 eV less than a lone one in r²SCAN+rVV10. Any one molecule's loss can relieve that, so a fast loss may only thin the layer.", "r²SCAN+rVV10": 0.54, "rev-vdW-DF2": 0.46, "optB88-vdW": 0.47, "HSE06-D3(BJ)": 0.57, "ωB97M-V": 0.63}, {"member": "bare Cu(111)", "note": "C₃H₇O* → C₃H₆O + H*. Its cell is the wider one. In C₃H₇O* → C₃H₇* + O* nothing was followed to the gas. Its products lie where the path ended, which may be far above their lowest places. So the molecule may decompose nearly as fast as it crosses that top.", "r²SCAN+rVV10": 1.18, "rev-vdW-DF2": 1.12, "optB88-vdW": 1.17}, {"member": "bare Mo(110)", "note": "C₃H₇O* → C₃H₇* + O*. Its cell is the wider one. This scission counts as the fastest, as its top is crossed far more often than any other loss is completed. The layer is crowded, in that its weakest molecule gains 0.5 eV less than a lone one in r²SCAN+rVV10. Any one molecule's loss can relieve that, so a fast loss may only thin the layer. In C₃H₇O* → C₃H₇* + O* nothing was followed to the gas. Its products lie where the path ended, which may be far above their lowest places. So the molecule may decompose nearly as fast as it crosses that top. ", "r²SCAN+rVV10": 0.83, "rev-vdW-DF2": 0.69, "optB88-vdW": 0.68}, {"member": "bare Ru(0001)", "note": "C₃H₇O* → C₃H₆O + H*. A stretch of its way has no located saddle, and a higher one may lie there. In r²SCAN+rVV10 its products lie 0.23 eV above that top, which can matter more to its rate. Its cell is the wider one. The layer is crowded, in that its weakest molecule gains 0.4 eV less than a lone one in r²SCAN+rVV10. Any one molecule's loss can relieve that, so a fast loss may only thin the layer. In C₃H₇O* → C₃H₆ + O* + H* nothing was followed to the gas. Its products lie where the path ended, which may be far above their lowest places. So the molecule may decompose nearly as fast as it crosses that top.", "r²SCAN+rVV10": 0.93, "rev-vdW-DF2": 0.89, "optB88-vdW": 0.92}, {"member": "bare TiN(100)", "note": "C₃H₇O* → C₃H₇* + O*. Its cell is the wider one. This scission counts as the fastest, as its top is crossed far more often than any other loss is completed. In C₃H₇O* → C₃H₇* + O* nothing was followed to the gas. Its products lie where the path ended, which may be far above their lowest places. So the molecule may decompose nearly as fast as it crosses that top. ", "r²SCAN+rVV10": 1.68, "rev-vdW-DF2": 1.7, "optB88-vdW": 1.61}, {"member": "bare W(110)", "note": "C₃H₇O* → C₃H₇* + O*. Its top has no imaginary vibration among the atoms that were moved, so it's very flat, or needs more of the face to move. Its saddle is DFT's version of a proposed path's top, and wasn't joined to the reactants and the product, so a higher one may lie on the way. Its cell is the wider one. The layer is crowded, in that its weakest molecule gains 0.8 eV less than a lone one in r²SCAN+rVV10. Any one molecule's loss can relieve that, so a fast loss may only thin the layer. In C₃H₇O* → C₃H₇* + O* nothing was followed to the gas. Its products were reached by no joined path, and may still lie far above their lowest places. So the molecule may decompose nearly as fast as it crosses that top.", "r²SCAN+rVV10": 0.58, "rev-vdW-DF2": 0.64, "optB88-vdW": 0.63}]}, {"quantity": "the fastest reaction's effective free-energy barrier G at 250 °C, in eV, such that its rate for a site is (kT/h) exp(−G/kT)"}]}